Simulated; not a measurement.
{"formula": "Sr3Rh4Zn4", "space_group": "I-43m", "property": "electric field gradients and quadrupole couplings", "method": {"name": "r²SCAN", "program": "dft", "known_error": "In our tests on 74 crystals, 83 quadrupole couplings of various elements lay typically 10% from the measured ones, and within 25% four times in five, though small ones can be far off."}, "notes": ["The gradients are for atoms at rest. Vzz is the tensor's principal value of largest size. A coupling is the size of eQVzz/h, for the isotope's tabulated quadrupole moment Q (Stone, IAEA, INDC(NDS)-0833, 2021)."], "caution": "Some of these results are doubtful; see the notes after them.", "values": {"sites": {"Sr": {"Vzz_1e21_V_per_m2": -7.92, "asymmetry": 0.0, "isotope": "87Sr", "quadrupole_coupling_size_MHz": 58.4, "highest_NQR_line_MHz": 9.73}, "Rh": {"Vzz_1e21_V_per_m2": -7.3, "asymmetry": 0.0}, "Zn": {"Vzz_1e21_V_per_m2": -7.86, "asymmetry": 0.0, "Vzz_axis": "along ⟨111⟩ (towards a neighbouring Rh)", "isotope": "67Zn", "quadrupole_coupling_size_MHz": 23.2, "highest_NQR_line_MHz": 6.96}}}, "structure": {"cell": {"a": 7.736}, "sites": [["Sr", "6b", 0, 0.5, 0.5], ["Rh", "8c", 0.1232, 0.1232, 0.1232], ["Zn", "8c", 0.3061, 0.3061, 0.3061]], "relaxed_in": "r²SCAN", "starting_structure": "a calculated one from the Open Quantum Materials Database"}, "ground_state": {"method": "r²SCAN", "program": "dft", "energy_above_hull_meV_per_atom": 0, "magnetic_order": "none"}, "notes_on_the_results": {"notes": ["Among the atoms of Zn, Vzz lies along 4 different directions.", "At Sr and Rh, a coarser mesh of k-points may change the gradient by up to a quarter, or by 0.04 × 10²¹ V/m² where it is small.", "The remaining notes are on the crystal's structure and ground state.", "The ground state's bands, in r²SCAN, touch or overlap only slightly, and that functional can close a real gap."]}, "run_times": {"this_property": ["r²SCAN single point with electric field gradients, 2 runs (11 atoms): 21 s (8×8×8 k-mesh) and 30 s (10×10×10 k-mesh) on 4 vCPUs (AMD EPYC)."]}}